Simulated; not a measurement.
{"formula": "Y2SnS4", "space_group": "C2/m", "property": "orbital make-up of the electronic states", "method": {"name": "r²SCAN+rVV10, with Löwdin's projections of the states", "program": "our DFT code", "known_error": "In our tests on 61 crystals, our DFT code and VASP agreed within 0.05 eV on a centre and 1 point on a share nine times in ten, but another choice of orbitals often changes a share by 10 to 60% of itself, and typically moves a centre by 0.1 eV, or by 0.3 for an early metal's d and 0.7 for a metal's p."}, "notes": ["Our DFT code projects the states on free atoms' orbitals, made orthogonal by Löwdin's method, and our own script averages over energy, so counts and shares are approximate.", "A shell's centre is the mean energy of the middle 80% of its filled states, over all its element's atoms, and its marks are the means around their 10% and 90% points. Its count includes its share of the bonds, so a formally empty shell has one too.", "Energies are from the valence-band top, and states are counted down to −17 eV. A shell may have gaps between its marks, so its centre is a mean and needn't be a level. Weight in a distant band can pull a mark far out, and the centre too.", "The shares of the highest filled and the lowest empty state are means over any states that are degenerate with them. Those within 0.3 eV can differ, since a flatter band nearby can outweigh that state.", "The rest of the states lies in shells that aren't named, such as most elements' outer s, or in no orbital, as between the atoms. Most metals' empty p shells aren't projected on, so their neighbours' counts and shares take in part of that weight.", "The d shell of Y is wide enough to take in part of the neighbours' states, so its weight in the filled states can be too high.", "These states are calculated without spin–orbit coupling, which would split Sn 5p."], "caution": "The crystal's structure or ground state is in some doubt; see the notes after the results.", "values": {"filled_shells": {"Y 4d": {"electrons_per_atom": 1.7, "centre_eV": null, "lower_mark_eV": null, "upper_mark_eV": -1.8}, "Sn 5s": {"electrons_per_atom": 1.9, "centre_eV": -5.42, "lower_mark_eV": -8.7, "upper_mark_eV": -0.7}, "Sn 5p": {"electrons_per_atom": 1.5, "centre_eV": null, "lower_mark_eV": null, "upper_mark_eV": -2.7}, "S 3p": {"electrons_per_atom": 4.7, "centre_eV": -2.84, "lower_mark_eV": -4.5, "upper_mark_eV": -1.6}}, "shares_within_0.3_eV_of_the_valence_band_top_percent": {"S 3p": 64, "Sn 5s": 22, "Y 4d": 9, "Sn 5p": 1, "the rest": 4}, "shares_within_0.3_eV_of_the_conduction_band_bottom_percent": {"Y 4d": 60, "Sn 5p": 25, "S 3p": 6, "the rest": 8}, "shares_of_the_highest_filled_state_percent": {"S 3p": 65, "Sn 5s": 21, "Y 4d": 11, "the rest": 3}, "shares_of_the_lowest_empty_state_percent": {"Y 4d": 65, "Sn 5p": 22, "S 3p": 7, "the rest": 6}}, "structure": {"cell": {"a": 14.797, "b": 3.983, "c": 6.877, "beta": 115.49}, "sites": [["Y", "4i", 0.2731, 0, 0.2809], ["Sn", "2a", 0, 0, 0], ["S", "4i", 0.1323, 0, 0.4502], ["S", "4i", 0.3547, 0, 0.9963]], "relaxed_in": "r²SCAN+rVV10", "starting_structure": "a calculated one from the Alexandria database"}, "ground_state": {"method": "r²SCAN+rVV10", "program": "our DFT code", "energy_above_hull_meV_per_atom": 97, "magnetic_order": "none"}, "notes_on_the_results": {"notes": ["Part of Y 4d lies far down, among the s bands, which pull its lower mark down to −12.4 eV, and can pull its centre too, which comes out at −4.14 eV, so neither is given as a value.", "Part of Sn 5p lies far down, among the s bands, which pull its lower mark down to −12.7 eV, and can pull its centre too, which comes out at −4.96 eV, so neither is given as a value.", "The remaining notes are on the crystal's structure and ground state.", "At its size, the gap in r²SCAN+rVV10 is typically 20 to 40% too narrow, by our tests, and can be under half the real one."]}, "run_times": {"this_property": ["Our DFT code, r²SCAN+rVV10 single point with density of states (7 atoms, 196 k-points, 2,025-point k-mesh for the density of states): 25 s on 16 vCPUs (AMD EPYC)."]}}